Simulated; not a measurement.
{"formula": "CrNb2Se2S4", "space_group": "Pm", "property": "electric field gradients and quadrupole couplings", "method": {"name": "r²SCAN+rVV10", "program": "dft", "known_error": "In our tests on 74 crystals, none a known magnet or with a U, 83 quadrupole couplings lay typically 10% from the measured ones, but small ones can be far off, and in four salts with nearly degenerate d orbitals Fe's Mössbauer splittings were mostly 1.6 to 3 times too large."}, "notes": ["The gradients are for atoms at rest. Vzz is the tensor's principal value of largest size. A coupling is the size of eQVzz/h, for the isotope's tabulated quadrupole moment Q (Stone, IAEA, INDC(NDS)-0833, 2021). A site's number counts its element's sites in the structure's order.", "The gradients are those of the magnetic state, whose order, uneven filling of the orbitals or slight distortion can give a site a gradient or an asymmetry that the structure's symmetry forbids. Where it makes a site's atoms differ, the largest is given. An NQR line leaves out the hyperfine field of that order, which would split it.", "The remaining notes are on the crystal's structure and ground state.", "Without a U, r²SCAN+rVV10 can turn an insulating sulfide or selenide with moments into a metal, as r²SCAN did GaV₄S₈ in our tests, though most such metals had no gap in HSE06 either.", "r²SCAN+rVV10 can give a metal moments that are too large, or that the real one lacks, and can choose the wrong order."], "structure": {"cell": {"a": 5.781, "b": 3.339, "c": 18.759, "beta": 95.95}, "sites": [["Cr", "1a", 0, 0, 0], ["Cr", "1b", 0.4964, 0.5, 1], ["Nb", "1a", 0.2133, 0, 0.6637], ["Nb", "1a", 0.7756, 0, 0.3325], ["Nb", "1b", 0.2775, 0.5, 0.3325], ["Nb", "1b", 0.7114, 0.5, 0.6637], ["Se", "1a", 0.3024, 0, 0.9163], ["Se", "1a", 0.3588, 0, 0.0837], ["Se", "1b", 0.8053, 0.5, 0.9167], ["Se", "1b", 0.8614, 0.5, 0.0833], ["S", "1a", 0.0804, 0, 0.2492], ["S", "1a", 0.1363, 0, 0.4159], ["S", "1a", 0.8526, 0, 0.5805], ["S", "1a", 0.9085, 0, 0.7472], ["S", "1b", 0.3522, 0.5, 0.5799], ["S", "1b", 0.4086, 0.5, 0.7477], ["S", "1b", 0.5803, 0.5, 0.2487], ["S", "1b", 0.6366, 0.5, 0.4164]], "relaxed_in": "r²SCAN+rVV10", "starting_structure": "a calculated one from the Alexandria database"}, "values": {"sites": {"Cr1": {"Vzz_1e21_V_per_m2": -5.01, "asymmetry": 0.28, "isotope": "53Cr", "quadrupole_coupling_size_MHz": 18.2, "highest_NQR_line_MHz": 9.2}, "Cr2": {"Vzz_1e21_V_per_m2": -5.3, "asymmetry": 0.53, "isotope": "53Cr", "quadrupole_coupling_size_MHz": 19.2, "highest_NQR_line_MHz": 10.1}, "Nb1": {"Vzz_1e21_V_per_m2": -7.88, "asymmetry": 0.1, "Vzz_axis": "at 51° to its shortest bond (to S)", "isotope": "93Nb", "quadrupole_coupling_size_MHz": 61.0, "highest_NQR_line_MHz": 10.2}, "Nb2": {"Vzz_1e21_V_per_m2": -7.78, "asymmetry": 0.1, "Vzz_axis": "at 51° to its shortest bond (to S)", "isotope": "93Nb", "quadrupole_coupling_size_MHz": 60.2, "highest_NQR_line_MHz": 10.0}, "Nb3": {"Vzz_1e21_V_per_m2": -7.08, "asymmetry": 0.06, "Vzz_axis": "at 51° to its shortest bond (to S)", "isotope": "93Nb", "quadrupole_coupling_size_MHz": 54.8, "highest_NQR_line_MHz": 9.13}, "Nb4": {"Vzz_1e21_V_per_m2": -7.13, "asymmetry": 0.06, "Vzz_axis": "at 51° to its shortest bond (to S)", "isotope": "93Nb", "quadrupole_coupling_size_MHz": 55.2, "highest_NQR_line_MHz": 9.19}, "Se1": {"Vzz_1e21_V_per_m2": -10.5, "asymmetry": 0.36}, "Se2": {"Vzz_1e21_V_per_m2": -10.0, "asymmetry": 0.38}, "Se3": {"Vzz_1e21_V_per_m2": -12.1, "asymmetry": 0.09}, "Se4": {"Vzz_1e21_V_per_m2": -11.6, "asymmetry": 0.1}, "S1": {"Vzz_1e21_V_per_m2": -3.21, "asymmetry": 0.02, "isotope": "33S", "quadrupole_coupling_size_MHz": 5.38, "highest_NQR_line_MHz": 2.69}, "S2": {"Vzz_1e21_V_per_m2": -3.42, "asymmetry": 0.03, "isotope": "33S", "quadrupole_coupling_size_MHz": 5.74, "highest_NQR_line_MHz": 2.87}, "S3": {"Vzz_1e21_V_per_m2": -3.34, "asymmetry": 0.03, "isotope": "33S", "quadrupole_coupling_size_MHz": 5.6, "highest_NQR_line_MHz": 2.8}, "S4": {"Vzz_1e21_V_per_m2": -3.27, "asymmetry": 0.02, "isotope": "33S", "quadrupole_coupling_size_MHz": 5.49, "highest_NQR_line_MHz": 2.74}, "S5": {"Vzz_1e21_V_per_m2": -3.76, "asymmetry": 0.02, "isotope": "33S", "quadrupole_coupling_size_MHz": 6.31, "highest_NQR_line_MHz": 3.16}, "S6": {"Vzz_1e21_V_per_m2": -3.61, "asymmetry": 0.01, "isotope": "33S", "quadrupole_coupling_size_MHz": 6.06, "highest_NQR_line_MHz": 3.03}, "S7": {"Vzz_1e21_V_per_m2": -3.55, "asymmetry": 0.02, "isotope": "33S", "quadrupole_coupling_size_MHz": 5.96, "highest_NQR_line_MHz": 2.98}, "S8": {"Vzz_1e21_V_per_m2": -3.81, "asymmetry": 0.03, "isotope": "33S", "quadrupole_coupling_size_MHz": 6.4, "highest_NQR_line_MHz": 3.2}}}, "ground_state": {"method": "r²SCAN+rVV10", "program": "dft", "energy_above_hull_meV_per_atom": 98, "magnetic_order": "antiferromagnetic"}, "notes_on_the_results": {"notes": ["By Löwdin's projections, Nb1's d orbitals hold 4.00 electrons, and dxy + dx²−y² − (dxz + dyz)/2 − dz² is −0.01, with z along the axis of Vzz; Nb2's d orbitals hold 4.00 electrons, and dxy + dx²−y² − (dxz + dyz)/2 − dz² is 0.00, with z along the axis of Vzz; Nb4's d orbitals hold 3.99 electrons, and dxy + dx²−y² − (dxz + dyz)/2 − dz² is +0.03, with z along the axis of Vzz. These counts move charge from anions to cations, so they compare only between sites with like neighbours, and to about 0.03 electron. A positive imbalance makes Vzz more positive, but uneven p orbitals, which aren't counted, often outweigh it.", "At Cr1, Cr2, Se1, Se2, Se3, Se4, S1, S2, S3, S4, S5, S6, S7 and S8, a coarser mesh of k-points may change the gradient by up to a quarter, or by 0.04 × 10²¹ V/m² where it is small.", "The remaining notes are on the crystal's structure and ground state.", "The crystal's structure is within 0.1 Å of space group R3m.", "The crystal's relaxation began in space group P3m1 with 9 atoms in the primitive cell, and didn't keep that symmetry."]}, "run_times": {"this_property": ["r²SCAN+rVV10 single point with electric field gradients, 2 runs (36 atoms, spin-polarised): 3.4 min (72 k-points) and 5.1 min (156 k-points) on 16 vCPUs (AMD EPYC).", "r²SCAN+rVV10 single point (36 atoms, 120 k-points, spin-polarised): 6.3 min on 16 vCPUs (AMD EPYC).", "Together these used 3.9 vCPU-hours."]}}